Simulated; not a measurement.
{"formula": "MnTiTe3", "space_group": "R-3", "property": "relaxed structure and formation energy", "method": {"name": "r²SCAN+rVV10", "program": "dft", "known_error": "On compounds with a large volume per atom in our tests, it missed measured formation enthalpies by 0.06 eV per atom and volumes by 1.7% on average. Its competing phases and elements may have used any of our builds. Put on one zero, their energies agreed within 0.13 meV per atom in nine of ten, but about one magnetic run in fifty ended in another state."}, "notes": ["A learned potential took the relaxation's first steps, and DFT finished it. No distortion of lower symmetry was looked for, except any that an order of spins or orbitals brings, so the crystal may be unstable against one.", "The hull is built from a list of measured and predicted phases of these elements, in the same method. Most of those were relaxed by a learned potential and then loosely by DFT, which in a few left the potential's cell as it was.", "In our tests the cohesive energies of 22 transition metals missed by 0.4 eV per atom on average, and a compound carries its elements' errors in proportion.", "The formation energy is relative to antiferromagnetic δ-Mn (lower in r²SCAN+rVV10 than its usual form), ω-Ti (lower in r²SCAN+rVV10 than its usual form) and trigonal Te.", "Our list of phases has no other structure of this formula, so none was compared.", "r²SCAN+rVV10 can give a metal moments that are too large, or that the real one lacks, and can choose the wrong order."], "caution": "Some of these results are doubtful; see the notes after them.", "structure": {"cell": {"a": 6.951, "c": 18.878}, "sites": [["Mn", "6c", 0, 0, 0.1602], ["Ti", "6c", 0, 0, 0.3315], ["Te", "18f", 0.0088, 0.3333, 0.2508]], "relaxed_in": "r²SCAN+rVV10", "before_relaxation": {"source": "a calculated one from the Alexandria database", "space_group": "R-3", "cell": {"a": 6.899, "c": 18.539}, "sites": [["Mn", "6c", 0, 0, 0.1674], ["Ti", "6c", 0, 0, 0.3298], ["Te", "18f", 0.0001, 0.3354, 0.2494]]}}, "values": {"formation_energy_eV_per_atom": -0.659, "energy_above_hull_meV_per_atom": 66, "cohesive_energy_eV_per_atom": 3.84, "band_gap_eV": 0.0, "states_at_fermi_level_per_eV_per_atom": 0.09, "unenhanced_sommerfeld_coefficient_mJ_per_K2_per_mol_of_atoms": 0.22, "density_g_per_cm3": 6.12, "volume_Å3_per_atom": 26.33, "magnetic_order": "antiferromagnetic", "kind_of_order_is_decided_in_this_method": true, "net_moment_μB_per_formula_unit": 0.0, "formation_energy_with_spin_orbit_eV_per_atom": -0.653, "band_gap_with_spin_orbit_eV": 0.0, "states_at_fermi_level_with_spin_orbit_per_eV_per_atom": null, "dimensions_of_bonding": 3, "is_polar": false, "nearest_neighbours_Å": {"Ti–Te": 2.75, "Mn–Te": 2.79}, "neighbours": {"Mn": "6 Te (3 at 2.79 and 3 at 2.86 Å) and 1 Ti at 3.23 Å [MnTe₆ octahedron, angles 88 to 95°]", "Ti": "6 Te (3 at 2.75 and 3 at 2.79 Å) and 1 Mn at 3.23 Å [TiTe₆ octahedron]", "Te": "2 Ti at 2.75 and 2.79 Å and 2 Mn at 2.79 and 2.86 Å"}, "lowest_mixture_of_other_formulas": [{"formula": "TiTe2", "space_group": "P-3m1", "share_of_atoms": 0.6, "formation_energy_eV_per_atom": -0.83, "structure_is_from": "the Materials Project"}, {"formula": "MnTe", "space_group": "P4/nmm", "share_of_atoms": 0.4, "formation_energy_eV_per_atom": -0.568, "structure_is_from": "our own calculations"}], "energy_above_that_mixture_meV_per_atom": 66}, "notes_on_the_results": {"notes": ["The values with spin–orbit coupling rest on a further run, with no atom moved and the spins started along c. All the others leave it out. The states vary steeply with energy near the Fermi level, so their average can be far from the density at that level itself.", "The states at the Fermi level are averaged over about 0.1 eV. Its bands overlap so little that this average may be what gives it most of them, so they and the Sommerfeld coefficient are only rough.", "Through its 6 Te, Mn shares a face with 1 Ti, edges with 3 Mn, and corners with 9 Ti. Through its 6 Te, Ti shares a face with 1 Mn, edges with 3 Ti, and corners with 9 Mn.", "The MnTe in the mixture lies 12 meV per atom below its usual form, which is in space group P6_3/mmc (COD 1537607).", "The Mn and Ti ions lie on a symmetry axis and, by a rough count from the net moment, may have their d level partly filled, and no run started from a Jahn–Teller distortion that alternates from ion to ion. So r²SCAN+rVV10 could have missed a gap that needs such a distortion, or an order of the orbitals or charges.", "Any gap is under 0.05 eV, as the valence and conduction bands touch or nearly do. They are at most 0.03 eV apart.", "With spin–orbit coupling it has no gap, as the valence and conduction bands touch.", "Its bands, in r²SCAN+rVV10, touch or overlap only slightly, and that functional can close a real gap."]}, "run_times": {"relaxation_and_ground_state": ["The learned potential PET-OMat, first guess at the structure, which DFT may not use (10 atoms): 8 s on 4 vCPUs (Intel Xeon).", "r²SCAN+rVV10 single point (10 atoms, 50 k-points, spin-polarised): 10 s on 4 vCPUs (AMD EPYC).", "r²SCAN+rVV10 single point, 18 runs (spin-polarised): from 9 s (10 atoms, 6×6×6 k-mesh, light settings) to 64 s (20 atoms, 108 k-points, light settings) on 16 vCPUs, summing to 6.5 min.", "r²SCAN+rVV10 relaxation, 2 runs (10 atoms, spin-polarised, 6 steps): 13 s (196 k-points) and 23 s (162 k-points) on 16 vCPUs (AMD EPYC).", "r²SCAN+rVV10 single point with band energies, 3 runs (10 atoms, 7×7×7 k-mesh, spin-polarised): from 22 s (bands at 33 k-points) to 51 s (bands at 139 k-points) on 16 vCPUs (AMD EPYC), summing to 95 s.", "r²SCAN+rVV10 single point with density of states (10 atoms, 81 k-points, 648-point k-mesh for the density of states, spin-polarised): 47 s on 16 vCPUs (AMD EPYC).", "r²SCAN+rVV10+SOC single point with density of states (10 atoms, 81 k-points, 648-point k-mesh for the density of states): 3.2 min on 16 vCPUs (AMD EPYC).", "r²SCAN+rVV10+SOC single point with band energies (10 atoms, 81 k-points, bands at 12 k-points): 29 s on 16 vCPUs (AMD EPYC).", "Together these used 3.5 vCPU-hours."]}}